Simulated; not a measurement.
{"formula": "PbF2", "space_group": "Fm-3m", "property": "the electronic and static permittivities, Born charges and optical vibrations at Γ", "method": {"name": "the dielectric response, starting from the crystal as relaxed in HSE06+D3", "program": "our DFT code", "run_in": "HSE06+D3", "as_run": ["Our DFT code calculated the response to a field and the vibrations at Γ by perturbation theory in HSE06+D3, for the relaxed crystal."], "by_quantity": ["birefringence: HSE06+D3, of the electrons alone, at long wavelengths; in size", "refractive index: HSE06+D3, of the electrons alone, at long wavelengths"], "in_general": "Perturbation theory gives the electronic permittivity and, except in most magnets, the Born charges. Where it can't take the ground state's functional, another stands in. Harmonic vibrations give the ions' part. Against measurements, r²SCAN's electronic permittivity was typically 5% off (HSE06's 2%), at worst 31% high or 66% low, and the top frequency 3%. Across 120 crystals, r²SCAN's static permittivity was typically 4% off below 20, and 21% above. Our DFT code gives the electrons' response and force constants. A repeat uses VASP. Our own scripts take slopes where runs give only forces or Berry phases, impose symmetry and sum rules, find the modes, and apply Gonze and Lee's formulas."}, "notes": ["Our DFT code calculated the response to a field and the vibrations at Γ by perturbation theory in HSE06+D3, for the relaxed crystal."], "values": {"electronic_permittivity": 3.05, "static_permittivity": 31.5, "refractive_index": 1.746, "birefringence": 0, "lowest_optical_vibration_at_Γ_in_cm⁻¹": 104, "highest_vibration_at_Γ_without_the_longitudinal_shift_in_cm⁻¹": 252, "highest_vibration_at_Γ_with_the_longitudinal_shift_in_cm⁻¹": 333}, "structure": {"cell": {"a": 5.905}, "sites": [["Pb", "4a", 0, 0, 0], ["F", "8c", 0.25, 0.25, 0.25]], "relaxed_in": "HSE06+D3", "starting_structure": "a measured one from the Crystallography Open Database"}, "notes_on_the_results": {"notes": ["Electronic permittivity ε∞, with the ions held: 3.05. Well below the gap and above the vibrations, the mean gives a refractive index of 1.746.", "Born charges in e, as means over directions: Pb +3.20, F −1.60.", "Static permittivity, with the ions free and the cell held: 31.5. The ions' part comes from the vibration at 104 cm⁻¹, whose kinetic energy is 85% F and 15% Pb.", "Optical vibrations at Γ, without the longitudinal shift, in cm⁻¹: 104* (×3), 252 (×3). Those marked * are infrared-active. The lowest one's kinetic energy is 85% F and 15% Pb, and the highest one's 100% F. With the field that a long polar wave brings, the highest frequency in any direction is 333 cm⁻¹, and that vibration's kinetic energy is 85% F and 15% Pb."]}, "run_times": {"this_calculation": ["Our DFT code, HSE06+D3 DFPT Γ-point phonons with their ground state (3 atoms, 6×6×6 k-mesh): 20 s on 16 vCPUs (Intel Xeon).", "Our DFT code, HSE06 single point (3 atoms, 4×4×4 k-mesh): 5 s on 16 vCPUs (Intel Xeon).", "Our DFT code, HSE06 DFPT permittivity and Born charges with their ground state (3 atoms, 4×4×4 k-mesh, 4×4×4 k-mesh for the field's response in a reduced basis, 3×3×3 k-mesh for the exact exchange in that response): 24 s on 16 vCPUs (Intel Xeon).", "Together these used 13 vCPU-minutes."]}}